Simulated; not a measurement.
{"formula": "Ba5Ta4O15", "space_group": "P-3m1", "property": "point defect", "of": {"defect": "interstitial Ta"}, "method": {"name": "r²SCAN supercell at one k-point, searched from several starting structures in PBEsol, relaxed in VASP, given its energies by single points in our DFT code, corrected for its size, and set against HSE06's band edges", "program": "VASP 6.6.1 for the supercells' structures, with our DFT code for their energies, our DFT code for the band edges and the permittivity, and pydefect 0.10.1 for the correction", "known_error": "This sort of defect wasn't checked systematically, but donors' levels deeper than 0.1 eV were 0.4 eV from measured ones on average, and anion vacancies' 0.6 eV; formation energies were 0.5 eV off for Schottky and Frenkel pairs, nearly all in halides, and a like calculation of neutral oxygen vacancies was 0.8 eV off. All those tests but the oxygen vacancies' had VASP's energies for the supercells, and not our DFT code's. The cells weren't relaxed again in our DFT code, which would usually change the energies only slightly. A capture's relaxation and emission peak are more sensitive to that."}, "notes": ["Charges from +5 to +1 were calculated, in a supercell of 72 atoms whose images lie 10.0 Å apart. There, at one mean-value k-point, away from Γ, VASP relaxed ten defect structures with PBEsol, and then, with r²SCAN, the best at each charge that the defect held. A relaxation stops, often at its first step in the second functional, once it is predicted to gain under 4 meV more in the first or 8 meV in the second, and that gain is counted. One that runs out of steps may have up to 50 meV left. The size correction (after Kumagai and Oba) uses a static permittivity of 19 to 49 by axis.", "Each charge's spin was chosen in PBEsol, at a k-point that splits degenerate levels, so a higher one may be the true one. Only its likeliest places were calculated, so a lower one may have been missed. Only the nearest neighbours are listed, so longer bonds may be left out. In such a compound of Ta, HSE06's gap may be too wide as well as too narrow, and the levels' depths err with it. The edges' error also passes into the formation energies of charged states, and of those with a shallow or localised carrier.", "The remaining notes are on the crystal's structure and ground state.", "In a wide-gap oxide of Ti, V, Nb, Ta, Mo or W, the gap in r²SCAN is typically 0 to 15% below the measured edge of absorption, by our tests.", "With spin–orbit coupling a gap in r²SCAN is usually too narrow, so it needn't be nearer the real one than the gap without."], "caution": "Some of these results are doubtful; see the notes after them.", "values": {"host_band_gap_eV": 4.53, "stable_charges": null, "transition_levels": [{"charges": "+5/+3", "above_valence_band_eV": null, "below_conduction_band_eV": null}, {"charges": "+3/+2", "above_valence_band_eV": null, "below_conduction_band_eV": null}, {"charges": "+2/+1", "above_valence_band_eV": null, "below_conduction_band_eV": null}], "formation_energy_with_fermi_level_at_valence_band_top_eV": {"+5": null, "+4": -13.15, "+3": -9.85, "+2": null, "+1": null}, "formation_energy_with_fermi_level_in_mid_gap_eV": null, "growth_for_these_energies": {"favours_the_defect": "most", "chemical_potentials_from_elements_at_0_K_eV": {"Ta": 0.0}, "in_equilibrium_with": ["elemental Ta"]}, "opposite_growth": {"chemical_potentials_from_elements_at_0_K_eV": {"Ta": -9.89}, "in_equilibrium_with": ["O₂ gas at 1000 K and 1 bar", "solid Ba₄Ta₂O₉ from the Materials Project"], "adds_to_formation_energy_eV": 9.89}, "unpaired_electrons": {"+5": 0, "+3": 0, "+2": null}, "capture_of_a_carrier": {"charge_before": 3, "captures": "hole", "zero_phonon_line_eV": 3.3, "relaxation_energy_eV": 0.97, "mean_phonon_energy_meV": 67, "huang_rhys_factor": 14.4, "classical_barrier_to_nonradiative_capture_eV": 1.42, "emission_peak_if_radiative_eV": 2.34, "emission_width_at_300_K_eV": 0.65}}, "structure": {"cell": {"a": 5.8, "c": 11.85}, "sites": [["Ba", "1a", 0, 0, 0], ["Ba", "2d", "1/3", "2/3", 0.2114], ["Ba", "2d", "1/3", "2/3", 0.5681], ["Ta", "2c", 0, 0, 0.3137], ["Ta", "2d", "1/3", "2/3", 0.8962], ["O", "3e", 0.5, 0, 0], ["O", "6i", 0.1633, 0.8367, 0.3859], ["O", "6i", 0.1689, 0.8311, 0.8093]], "relaxed_in": "r²SCAN", "starting_structure": "a measured one from the Crystallography Open Database"}, "ground_state": {"method": "r²SCAN", "program": "our DFT code", "energy_above_hull_meV_per_atom": 0, "magnetic_order": "none"}, "notes_on_the_results": {"notes": ["Aligned by the mean electrostatic potential, HSE06's valence-band top lies 0.70 eV below r²SCAN's, and its conduction-band bottom 0.24 eV above r²SCAN's, whose gap is 3.58 eV with the supercell's settings. These values leave out spin–orbit coupling, which narrows the ground state's gap by 0.11 eV. Unless it is said below, a deep level stays put while those edges move, so its depth changes by that edge's shift.", "The formation energies and levels are from single points in our DFT code with r²SCAN, at the same k-point, on the structures that VASP relaxed: the perfect cell's and the defect's at charges of +5, +4, +3 and +2. The elements' energies are our DFT code's too, as the chemical potentials are. The structures, the spins, the orbitals that decide which states count, the band masses and the relaxation that follows a capture are VASP's. So are r²SCAN's own gap and band edges above, and the energy by which the perfect crystal traps a carrier, which therefore compares only roughly with the energies here.", "A charge between +5 and +3 may be stable too. The level (+2/+1) isn't given: a further electron may well be held like the one before it, but this method can't show how deeply. It isn't known whether the defect can turn negative. At a charge of +2 the electron has a wide orbital made of the band's own states, so that electron's energy is counted from the conduction-band bottom, and moves with it from r²SCAN to HSE06.", "At a charge of +3, it has 6 O at 2.04 Å. At a charge of +2, with one unpaired electron and 77% of the atoms' spin on eight Ta, it has 6 O at 2.04 Å. At a charge of +5, it has 6 O at 1.98 Å.", "At a charge of +3 the defect can capture a hole from the valence-band top, which frees 3.30 eV. The atoms then move, by 1.9 amu^½ Å in mass-weighted distance, and give 0.97 eV to phonons, so the emission peaks at 2.34 eV. Of that relaxation, 0.45 eV is the correction for the cell's size, mostly for the ions' polarisation beyond it. The motion and its forces are only those within the cell. By the forces that set off that motion, the phonons' mean energy is 67 meV, and so the Huang–Rhys factor is 14. That makes the band 0.60 eV wide at half its height in the cold, and 0.65 eV at 300 K. The two states' parabolas cross 1.4 eV up, which is the classical barrier to capture without light. Any error in HSE06's gap passes into these energies. This capture is at the level (+4/+3), 3.30 eV above the valence-band top and 1.22 eV below the conduction-band bottom. That isn't among the levels above, since the state at a charge of +4 misses being stable by 0.08 eV where it comes nearest. In that state, with one unpaired electron and 69% of the atoms' spin on three Ta, it has 6 O at 2.01 Å. Stiff modes rule the phonons' mean energy, so the Huang–Rhys factor is a lower bound. The hole is taken from its band's edge, though by this method it first traps itself in this crystal, by 0.68 eV, which would lower the zero-phonon line by as much. In our tests in GaN, this method's emission peaks were 0.15 to 0.9 eV too low.", "Where Ta has a partly filled d or f shell, its levels are less sure, since r²SCAN misplaces such a shell. At a charge of +5 the correction for the cell's size is 1.1 eV. It takes the charge as a point, and hasn't been tested here at so high a charge, so what rests on that state is less sure than usual.", "Whether a charge more negative than +1 is stable isn't known, since that turns on an energy that this method can't give.", "These numbers aren't settled, and are only for information. With the Fermi level at the valence-band top, the formation energy came out at −1.01 eV or less at a charge of +1 and 3.50 eV or less at 0. A bound isn't a run's energy, but that of the next charge with a weakly bound carrier added.", "O₂ is taken as no richer than at 1000 K and 1 bar, and all else is at 0 K. With the Fermi level near enough to the valence-band top its energy is below zero, so it would form until it had pushed the Fermi level back.", "At some charges this defect may be lower with a carrier that traps itself beside it, since such a trap wasn't sought at every charge. So the values that this is likeliest to change aren't given, and the others are for the structures that were found.", "At one or more charges, the potentials at the distant atoms, on which the correction for the supercell's size is aligned, disagree among themselves. So that correction is unusually uncertain there, and the values that it's likeliest to spoil aren't given."]}, "run_times": {"this_property": ["Our DFT code, HSE06 single point with band energies (24 atoms, 36 k-points, bands at 1 k-point): 71 s on 16 vCPUs (AMD EPYC).", "Our DFT code, r²SCAN single point with band energies (24 atoms, 75 k-points, bands at 4 k-points): 15 s on 4 vCPUs (AMD EPYC).", "Our DFT code, r²SCAN DFPT Γ-point phonons, permittivity and Born charges with their ground state (24 atoms, 36 k-points, further k-points of its own for the field's response): 56 s on 16 vCPUs (AMD EPYC).", "pydefect, finite-size charge corrections, 16 runs: 2 to 4 s each on 4 vCPUs, summing to 39 s.", "Our DFT code, r²SCAN single point, 5 runs (1 k-point): from 20 s (72 atoms) to 49 s (73 atoms, spin-polarised, charged cell) on 4 vCPUs (Intel Xeon), summing to 2.7 min.", "Its runs, timed or not, include those on the perfect crystal, and any on an element, but not those behind its hull of competing phases."]}}